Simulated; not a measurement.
{"material": "amorphous SiO₂/largely crystalline HfO₂ with an oxide layer of 75% Pb and 25% Cs", "family": "dipole layers between amorphous silica and largely crystalline hafnia", "design": {"dopant": "Cs", "codopant": "Pb", "share": 75}, "added_cations_1e14_per_cm2": {"Cs": 1.81, "Pb": 5.44}, "method": "Learned potentials made this structure. NEP89 quenched the two films, and PET-MAD relaxed them, and then, with every mass set to 25 u, melted the middle of the stack at 5000 K, held it at 3200 K for 4.5 ps, cooled it to 1400 K in 9 ps and then to 100 K, and relaxed it. r²SCAN at 500 eV (PAW, Γ point, dipole correction) then relaxed it for up to 12 steps, towards 0.12 eV/Å. Atoms tagged 0 stayed where the potentials put them, and those tagged 2 moved as one body. The undoped stacks' and crystalline oxides' values were calculated beforehand in the DFT code, with the same PAW files. A threshold shift is the vacuum step of a blank, which is the same stack with a layer of HfO₂, less this stack's.", "check_against_measurements": "This method missed its check: for six elements, differences between mean shifts were 0.32 V off, where 0.25 was allowed and predicting no change gives 0.44. That supports a large change's direction, and not its size. The other quantities are unchecked. No measured shift was compared for Cs. No measured shift was compared for Pb.", "limits": "There is no silicon channel, gate metal or fixed charge, and the layer was put at the interface by hand. The potentials have no explicit long-range electrostatics. PET-MAD's energies favour large dipoles more than r²SCAN's do, so it probably exaggerates differences between layers. The slab's free faces can set its gap. The melt's height is fixed by an assumed volume for each oxide, which the added thickness mostly repeats.", "note": "This is one small glass. Its step scatters from glass to glass by 0.6 to 1.2 V, depending on the layer, so only the mean of many is a prediction. A state's shares are as the DFT code divides it among the atoms, and another division would give other shares.", "zero_of_the_shifts": "The blank only adds HfO₂ to HfO₂, which should shift nothing, yet its vacuum step lies 0.26 ± 0.05 V from that of the stack with no layer, for an unknown cause. So the zero of these shifts is unsure by about that much, and those from the blank were mostly more negative than the measured ones.", "threshold_shift_of_all_cells_V": {"mean": -1.32, "standard_error": 0.08, "cells": 127, "mean_from_the_stack_with_no_layer": -1.052}, "r2SCAN": {"vacuum_step_hafnia_less_silica_eV": -0.847, "slab_gap_eV": 3.784, "highest_filled_state_shares": {"Si": 0.01, "O": 0.78, "Hf": 0.04, "Pb": 0.17, "Cs": 0.0}, "lowest_empty_state_shares": {"Si": 0.02, "O": 0.35, "Hf": 0.08, "Pb": 0.44, "Cs": 0.11}, "threshold_shift_V": -0.626, "largest_force_left_eV_per_angstrom": 0.786, "dopants": {"Cs": {"effective_coordination_number": 5.63, "oxygen_bond_angstrom": 3.282, "share_of_its_oxygens_on_Si": 0.64, "share_of_its_oxygens_on_Hf": 0.43}, "Pb": {"effective_coordination_number": 3.12, "oxygen_bond_angstrom": 2.312, "share_of_its_oxygens_on_Si": 0.35, "share_of_its_oxygens_on_Hf": 0.65}}, "Si_O_Si_bridges": 45, "oxygens_on_one_Si": 6, "O_O_bonds": 0}, "structure_from_the_learned_potentials": {"cell_angstrom": [10.5, 10.5, 30.0], "elements": "Si Si O O O O O Si O O Si O O O Si O O O Si O O Si Si O O O O Si O O O O Si O Si O Si O Si O O O O O Si O Si Si Si O O Si Si O O O O O O Si O O O O O Si O Si Si O Si O O O O Hf O Hf Hf Hf O O O O O O Hf Hf Hf O O O Hf Hf Hf O O O O O Hf O O O O Hf Hf O O Hf O Hf O O O Hf Hf O O O Hf Hf O O Hf O Hf Hf O Hf O Hf O O O O O O O O O O O O O O Pb O O O Pb Pb Cs Cs Pb O O Pb Pb", "tags": "000111010100000011001001000110110001111011011111100000000101101100010110222122122112112112122112112122221111222212121212121111222122111111112222111111111111111", "positions_angstrom": [[7.484, 8.54, 6.285], [7.099, 0.85, 6.274], [1.597, 6.34, 5.943], [3.246, 1.009, 10.33], [5.77, 3.778, 12.248], [8.516, 0.102, 11.513], [4.735, 9.194, 8.952], [2.046, 8.88, 13.78], [6.748, 2.186, 5.408], [5.883, 10.206, 12.313], [2.865, 2.581, 6.41], [6.34, 3.605, 7.518], [8.898, 7.745, 6.332], [1.711, 3.65, 5.974], [1.023, 4.974, 6.585], [5.766, 0.5, 7.174], [3.47, 5.098, 12.451], [8.13, 4.548, 12.028], [5.43, 6.338, 6.049], [4.28, 2.982, 5.77], [7.529, 8.668, 10.627], [6.027, 9.98, 8.424], [9.657, 0.68, 8.104], [10.04, 2.96, 11.571], [5.428, 6.012, 7.664], [2.886, 7.628, 7.9], [1.308, 4.886, 8.187], [4.136, 3.696, 12.028], [1.386, 6.507, 10.406], [9.919, 5.189, 6.393], [6.51, 0.355, 9.711], [10.348, 5.73, 12.351], [6.574, 5.019, 8.301], [10.076, 2.051, 8.898], [5.82, 3.424, 5.977], [1.615, 3.009, 10.13], [6.93, 10.163, 11.133], [3.589, 2.434, 12.854], [0.581, 7.049, 11.714], [6.456, 7.503, 5.619], [0.723, 0.64, 10.874], [9.83, 4.954, 9.941], [7.07, 8.876, 7.834], [1.563, 7.641, 12.813], [6.64, 4.967, 11.55], [6.52, 4.919, 9.913], [9.623, 4.529, 11.488], [2.207, 10.489, 11.052], [9.053, 9.323, 10.574], [3.097, 2.569, 8.01], [2.08, 8.963, 5.814], [1.762, 10.338, 6.644], [2.645, 7.499, 6.295], [8.332, 1.097, 7.294], [2.472, 10.2, 8.088], [7.482, 9.965, 5.474], [10.321, 6.966, 8.344], [2.465, 9.037, 10.311], [4.007, 6.961, 5.606], [0.523, 5.806, 9.234], [2.357, 10.175, 12.668], [2.395, 1.121, 5.89], [9.497, 9.909, 9.132], [4.091, 3.478, 10.372], [0.201, 0.15, 6.974], [9.241, 6.435, 7.222], [7.943, 5.784, 7.914], [0.291, 2.146, 10.377], [3.154, 8.936, 8.822], [10.054, 8.247, 11.268], [3.065, 2.506, 9.631], [5.884, 4.93, 5.321], [5.65, 4.187, 22.662], [5.652, 7.687, 22.656], [8.178, 0.693, 22.856], [0.605, 7.798, 20.522], [8.175, 7.692, 22.853], [4.394, 0.687, 24.24], [5.718, 0.585, 20.513], [9.643, 4.189, 24.251], [2.924, 7.684, 22.846], [1.605, 0.558, 18.967], [1.303, 5.836, 21.004], [0.403, 0.7, 22.658], [1.374, 4.145, 19.024], [2.405, 7.63, 19.651], [4.395, 4.185, 24.245], [8.199, 2.573, 19.068], [3.128, 9.54, 19.319], [5.684, 2.439, 24.619], [6.671, 3.915, 18.723], [0.399, 4.187, 22.668], [9.644, 7.69, 24.24], [5.768, 4.387, 20.411], [0.173, 4.016, 20.615], [3.244, 2.433, 24.674], [1.641, 9.547, 21.015], [9.079, 4.574, 19.646], [0.435, 9.442, 24.602], [3.011, 5.852, 17.39], [1.812, 9.438, 23.135], [0.401, 7.686, 22.658], [2.928, 0.69, 22.849], [3.245, 9.435, 24.66], [9.242, 9.15, 17.134], [0.23, 0.658, 20.496], [2.8, 5.641, 19.353], [9.675, 9.341, 20.437], [8.494, 5.945, 24.673], [9.647, 0.691, 24.243], [5.654, 0.697, 22.66], [1.808, 2.437, 23.148], [3.543, 8.547, 14.247], [5.683, 9.438, 24.607], [1.58, 2.358, 20.926], [7.06, 5.94, 23.145], [2.624, 2.382, 18.991], [8.175, 4.19, 22.865], [7.362, 7.778, 18.989], [3.245, 5.94, 24.671], [5.801, 7.801, 20.36], [7.062, 9.442, 23.143], [9.494, 2.33, 20.733], [2.108, 2.572, 17.089], [8.33, 9.564, 18.933], [6.6, 2.461, 20.963], [4.392, 7.684, 24.235], [1.807, 5.934, 23.147], [8.496, 9.44, 24.671], [0.51, 8.218, 16.814], [0.434, 5.942, 24.619], [7.06, 2.441, 23.15], [7.001, 9.505, 20.944], [4.607, 6.15, 20.064], [6.864, 5.985, 21.056], [9.004, 2.888, 17.279], [4.462, 9.426, 20.877], [3.884, 3.812, 19.744], [0.233, 6.438, 16.109], [4.138, 0.995, 19.295], [8.496, 2.44, 24.679], [5.683, 5.938, 24.612], [0.436, 2.437, 24.622], [2.924, 4.186, 22.862], [6.294, 6.367, 12.234], [10.403, 7.306, 18.726], [0.086, 1.33, 16.809], [4.815, 8.583, 18.614], [0.921, 9.125, 14.89], [2.37, 8.876, 17.354], [4.22, 7.717, 16.636], [4.435, 0.64, 13.765], [8.18, 8.106, 13.984], [7.106, 3.622, 15.249], [1.749, 4.713, 15.925], [7.047, 0.705, 18.928], [9.56, 0.815, 18.792], [4.214, 7.121, 12.011], [8.58, 5.994, 18.027]]}, "structure_after_r2SCAN": {"cell_angstrom": [10.5, 10.5, 30.0], "elements": "Si Si O O O O O Si O O Si O O O Si O O O Si O O Si Si O O O O Si O O O O Si O Si O Si O Si O O O O O Si O Si Si Si O O Si Si O O O O O O Si O O O O O Si O Si Si O Si O O O O Hf O Hf Hf Hf O O O O O O Hf Hf Hf O O O Hf Hf Hf O O O O O Hf O O O O Hf Hf O O Hf O Hf O O O Hf Hf O O O Hf Hf O O Hf O Hf Hf O Hf O Hf O O O O O O O O O O O O O O Pb O O O Pb Pb Cs Cs Pb O O Pb Pb", "tags": "000111010100000011001001000110110001111011011111100000000101101100010110222122122112112112122112112122221111222212121212121111222122111111112222111111111111111", "positions_angstrom": [[7.484, 8.54, 6.285], [7.099, 0.85, 6.274], [1.597, 6.34, 5.943], [3.358, 1.087, 10.24], [5.828, 3.715, 12.218], [8.643, 0.155, 11.433], [4.735, 9.194, 8.952], [2.555, 8.819, 13.434], [6.748, 2.186, 5.408], [6.075, 10.558, 12.4], [2.865, 2.581, 6.41], [6.34, 3.605, 7.518], [8.898, 7.745, 6.332], [1.711, 3.65, 5.974], [1.023, 4.974, 6.585], [5.766, 0.5, 7.174], [3.606, 5.093, 12.689], [8.187, 4.521, 12.032], [5.43, 6.338, 6.049], [4.28, 2.982, 5.77], [7.495, 8.751, 10.676], [6.027, 9.98, 8.424], [9.657, 0.68, 8.104], [10.102, 2.962, 11.571], [5.428, 6.012, 7.664], [2.886, 7.628, 7.9], [1.308, 4.886, 8.187], [4.189, 3.696, 12.08], [1.431, 6.493, 10.365], [9.919, 5.189, 6.393], [6.535, 0.373, 9.687], [10.431, 5.726, 12.332], [6.574, 5.019, 8.301], [10.076, 2.051, 8.898], [5.82, 3.424, 5.977], [1.625, 3.041, 10.102], [7.0, 10.306, 11.166], [3.583, 2.459, 12.883], [0.606, 7.06, 11.648], [6.456, 7.503, 5.619], [0.842, 0.673, 10.874], [9.848, 4.957, 9.944], [7.07, 8.876, 7.834], [1.538, 7.771, 12.69], [6.703, 4.911, 11.542], [6.554, 4.865, 9.901], [9.673, 4.529, 11.494], [2.351, 10.561, 10.975], [9.041, 9.31, 10.532], [3.097, 2.569, 8.01], [2.08, 8.963, 5.814], [1.762, 10.338, 6.644], [2.645, 7.499, 6.295], [8.332, 1.097, 7.294], [2.472, 10.2, 8.088], [7.482, 9.965, 5.474], [10.321, 6.966, 8.344], [2.463, 9.072, 10.281], [4.007, 6.961, 5.606], [0.526, 5.805, 9.225], [2.709, 10.206, 12.514], [2.395, 1.121, 5.89], [9.502, 9.883, 9.089], [4.035, 3.622, 10.416], [0.201, 0.15, 6.974], [9.241, 6.435, 7.222], [7.943, 5.784, 7.914], [0.329, 2.146, 10.367], [3.154, 8.936, 8.822], [10.026, 8.185, 11.161], [3.095, 2.587, 9.625], [5.884, 4.93, 5.321], [7.094, 4.068, 21.891], [7.096, 7.569, 21.885], [9.621, 0.575, 22.085], [1.998, 7.666, 19.795], [9.618, 7.573, 22.082], [5.837, 0.568, 23.468], [7.092, 0.456, 19.771], [11.087, 4.071, 23.48], [4.367, 7.565, 22.076], [2.988, 0.492, 18.137], [2.772, 5.688, 20.186], [1.846, 0.581, 21.887], [2.824, 3.954, 18.088], [3.64, 7.5, 18.667], [5.838, 4.066, 23.474], [9.56, 2.481, 18.448], [4.519, 9.416, 18.516], [7.127, 2.32, 23.848], [8.086, 3.915, 18.055], [1.843, 4.069, 21.897], [11.087, 7.572, 23.469], [7.1, 4.292, 19.711], [1.691, 3.875, 19.81], [4.688, 2.314, 23.903], [3.107, 9.413, 20.215], [10.558, 4.402, 18.858], [1.879, 9.323, 23.831], [4.544, 5.751, 16.499], [3.255, 9.319, 22.364], [1.845, 7.567, 21.887], [4.371, 0.572, 22.078], [4.688, 9.316, 23.889], [10.564, 9.112, 16.604], [1.7, 0.585, 19.747], [4.22, 5.509, 18.459], [11.134, 9.259, 19.775], [9.937, 5.827, 23.902], [11.09, 0.573, 23.472], [7.098, 0.579, 21.889], [3.251, 2.319, 22.377], [4.0, 8.097, 13.549], [7.126, 9.32, 23.836], [3.051, 2.259, 20.156], [8.503, 5.821, 22.374], [4.145, 2.232, 18.018], [9.618, 4.072, 22.094], [8.698, 7.66, 18.254], [4.688, 5.822, 23.9], [7.15, 7.649, 19.595], [8.506, 9.323, 22.372], [10.957, 2.241, 20.048], [4.201, 2.288, 16.083], [9.688, 9.444, 18.37], [8.006, 2.353, 20.19], [5.836, 7.566, 23.464], [3.251, 5.816, 22.376], [9.94, 9.322, 23.9], [1.866, 8.168, 16.403], [1.877, 5.823, 23.848], [8.503, 2.323, 22.379], [8.389, 9.371, 20.206], [5.868, 6.03, 19.484], [8.25, 5.869, 20.276], [10.08, 2.667, 16.534], [5.86, 9.285, 20.079], [5.338, 3.709, 18.805], [1.795, 6.552, 15.423], [5.562, 0.823, 18.503], [9.939, 2.321, 23.908], [7.127, 5.82, 23.84], [1.879, 2.318, 23.851], [4.367, 4.068, 22.091], [6.34, 6.329, 12.159], [11.585, 7.166, 18.116], [1.22, 1.233, 16.108], [6.125, 8.314, 17.834], [1.809, 9.405, 14.721], [3.804, 8.894, 16.538], [5.515, 7.682, 15.746], [4.502, 0.836, 14.009], [8.96, 8.682, 14.175], [7.27, 3.36, 15.332], [2.996, 4.706, 15.045], [8.402, 0.573, 18.228], [10.91, 0.738, 18.144], [4.353, 6.995, 11.554], [9.826, 5.819, 17.329]]}, "run_times": ["melt and quench of 2 cells with the learned potential PET-MAD, 64 runs (159 atoms): 3,173 to 6,071 s each on 4 vCPUs (AMD EPYC).", "r²SCAN relaxation, 127 runs (159 atoms): 117 to 1,198 s each on 16 vCPUs (AMD EPYC, Intel Xeon).", "HSE06 single point, 4 runs (159 atoms): 474 to 796 s each on 16 vCPUs (AMD EPYC, Intel Xeon)."]}